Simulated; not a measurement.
{"material": "amorphous SiO₂/largely crystalline HfO₂ with an oxide layer of 50% Li and 50% U", "family": "dipole layers between amorphous silica and largely crystalline hafnia", "design": {"dopant": "Li", "codopant": "U", "share": 50}, "added_cations_1e14_per_cm2": {"Li": 3.63, "U": 3.63}, "method": "Learned potentials made this structure. NEP89 quenched the two films, and PET-MAD relaxed them, and then, with every mass set to 25 u, melted the middle of the stack at 5000 K, held it at 3200 K for 4.5 ps, cooled it to 1400 K in 9 ps and then to 100 K, and relaxed it. r²SCAN at 500 eV (PAW, Γ point, dipole correction) then relaxed it for up to 12 steps, towards 0.12 eV/Å. Atoms tagged 0 stayed where the potentials put them, and those tagged 2 moved as one body. The undoped stacks' and crystalline oxides' values were calculated beforehand in the DFT code, with the same PAW files. A threshold shift is the vacuum step of a blank, which is the same stack with a layer of HfO₂, less this stack's.", "check_against_measurements": "This method missed its check: for six elements, differences between mean shifts were 0.32 V off, where 0.25 was allowed and predicting no change gives 0.44. That supports a large change's direction, and not its size. The other quantities are unchecked. No measured shift was compared for Li. No measured shift was compared for U.", "limits": "There is no silicon channel, gate metal or fixed charge, and the layer was put at the interface by hand. The potentials have no explicit long-range electrostatics. PET-MAD's energies favour large dipoles more than r²SCAN's do, so it probably exaggerates differences between layers. The slab's free faces can set its gap. The melt's height is fixed by an assumed volume for each oxide, which the added thickness mostly repeats.", "note": "This is one small glass. Its step scatters from glass to glass by 0.6 to 1.2 V, depending on the layer, so only the mean of many is a prediction. A state's shares are as the DFT code divides it among the atoms, and another division would give other shares.", "zero_of_the_shifts": "The blank only adds HfO₂ to HfO₂, which should shift nothing, yet its vacuum step lies 0.26 ± 0.05 V from that of the stack with no layer, for an unknown cause. So the zero of these shifts is unsure by about that much, and those from the blank were mostly more negative than the measured ones.", "threshold_shift_of_all_cells_V": {"mean": -0.603, "standard_error": 0.077, "cells": 122, "mean_from_the_stack_with_no_layer": -0.338}, "r2SCAN": {"vacuum_step_hafnia_less_silica_eV": -0.512, "slab_gap_eV": 1.175, "highest_filled_state_shares": {"O": 0.95, "Si": 0.0, "Hf": 0.05, "Li": 0.0, "U": 0.0}, "lowest_empty_state_shares": {"O": 0.1, "Si": 0.0, "Hf": 0.0, "Li": 0.0, "U": 0.89}, "threshold_shift_V": -0.404, "largest_force_left_eV_per_angstrom": 0.077, "dopants": {"Li": {"effective_coordination_number": 3.75, "oxygen_bond_angstrom": 2.051, "share_of_its_oxygens_on_Si": 0.43, "share_of_its_oxygens_on_Hf": 0.5}, "U": {"effective_coordination_number": 4.13, "oxygen_bond_angstrom": 1.993, "share_of_its_oxygens_on_Si": 0.32, "share_of_its_oxygens_on_Hf": 0.47}}, "Si_O_Si_bridges": 42, "oxygens_on_one_Si": 12, "O_O_bonds": 0}, "structure_from_the_learned_potentials": {"cell_angstrom": [10.5, 10.5, 30.0], "elements": "O O O O O O O O O O Si O O Si O Si O Si Si Si O O Si O Si Si O O O O O O O O O Si Si Si Si O O O O Si Si Si Si O O O O O O Si O Si Si Si O Si Si O O O Si O O O O O O O O O Hf O O Hf O O O O Hf Hf O Hf Hf O O O O O O O Hf Hf Hf O O O Hf O O O O Hf O O O O O Hf Hf O O O O Hf O O O Hf Hf O O Hf Hf O O O Hf O Hf O O Hf Hf O Hf O Hf O O O O O Li O O O U O U O O U Li O Li Li O O O O U O", "tags": "1111110101100110011011001100011111101000000011001010110101000101010000002122121222221111211211111221122111122212122222112121221122222111112122111111111111111111111111", "positions_angstrom": [[3.446, 7.302, 12.845], [6.377, 4.315, 13.715], [9.396, 9.633, 11.269], [0.972, 0.623, 10.71], [9.733, 4.738, 11.346], [4.868, 0.84, 17.563], [4.453, 9.65, 7.206], [1.419, 1.386, 16.256], [8.537, 1.467, 6.757], [2.119, 4.788, 16.326], [3.231, 5.84, 12.113], [7.376, 3.233, 5.444], [0.946, 4.693, 7.446], [4.186, 0.755, 11.881], [5.57, 0.349, 11.084], [6.876, 3.673, 9.367], [5.668, 2.308, 6.969], [4.5, 8.536, 12.475], [1.64, 2.108, 10.771], [7.638, 4.477, 6.485], [7.419, 4.789, 10.38], [7.0, 2.114, 9.83], [7.037, 1.801, 6.229], [3.736, 7.984, 9.265], [10.381, 6.599, 14.23], [10.275, 10.242, 10.036], [4.227, 7.091, 6.858], [0.634, 2.072, 7.037], [2.06, 8.692, 7.339], [8.618, 7.124, 10.938], [3.617, 4.719, 13.187], [4.134, 5.8, 10.773], [7.789, 3.773, 18.396], [1.028, 3.03, 11.975], [7.811, 3.13, 16.008], [10.15, 5.696, 7.47], [9.034, 8.23, 12.056], [1.544, 3.213, 7.775], [5.978, 0.838, 9.616], [6.539, 0.26, 5.852], [0.088, 8.867, 9.171], [5.784, 6.479, 8.834], [7.687, 3.846, 7.983], [4.573, 2.698, 8.095], [1.871, 6.357, 16.555], [4.828, 7.047, 10.02], [0.469, 8.68, 7.589], [9.09, 5.178, 6.344], [5.41, 7.98, 11.23], [5.279, 3.87, 9.01], [1.096, 7.034, 15.257], [10.352, 9.984, 6.814], [1.712, 5.592, 11.636], [8.865, 3.431, 17.175], [9.738, 0.863, 8.944], [0.576, 4.576, 12.191], [5.798, 6.813, 7.227], [8.814, 5.634, 10.398], [4.536, 1.378, 9.051], [9.944, 0.983, 7.344], [3.575, 8.362, 7.676], [8.375, 9.906, 15.113], [6.461, 5.6, 6.398], [7.951, 9.665, 19.597], [6.073, 9.755, 7.069], [3.179, 1.82, 11.2], [9.519, 5.755, 8.963], [6.605, 8.215, 6.917], [3.15, 3.108, 7.434], [6.627, 10.364, 8.484], [1.504, 2.949, 9.363], [10.481, 7.232, 7.072], [4.671, 1.247, 22.739], [2.985, 9.732, 15.477], [1.169, 7.968, 24.128], [1.166, 9.222, 22.545], [7.818, 8.403, 17.317], [6.417, 5.383, 23.028], [3.19, 2.64, 17.892], [1.171, 6.496, 22.74], [6.417, 4.008, 24.498], [8.165, 9.224, 22.545], [9.918, 5.385, 23.028], [4.67, 2.716, 24.13], [4.38, 5.414, 18.86], [1.276, 6.231, 19.935], [9.317, 0.864, 19.2], [10.195, 5.115, 20.9], [8.168, 6.499, 22.738], [6.388, 4.956, 20.911], [2.773, 5.246, 20.965], [1.172, 3.97, 22.548], [5.193, 8.961, 13.861], [1.178, 1.486, 19.28], [8.985, 8.112, 18.942], [1.176, 9.528, 20.196], [3.597, 1.206, 19.324], [2.92, 1.569, 24.556], [2.918, 4.01, 24.506], [1.235, 4.244, 19.009], [8.274, 4.553, 20.266], [9.914, 1.57, 24.555], [2.92, 6.82, 24.556], [2.497, 7.807, 20.446], [9.442, 2.683, 20.234], [5.051, 6.369, 17.359], [5.288, 8.024, 18.726], [6.418, 9.26, 24.504], [8.169, 1.252, 22.73], [4.668, 6.498, 22.737], [5.296, 10.462, 19.918], [9.916, 0.134, 23.029], [4.504, 4.184, 20.41], [6.417, 6.817, 24.555], [9.918, 6.82, 24.554], [4.674, 9.223, 22.543], [4.666, 3.971, 22.547], [2.918, 0.134, 23.028], [2.912, 10.454, 20.998], [10.111, 0.113, 20.934], [1.167, 1.246, 22.745], [4.171, 8.822, 20.271], [4.67, 7.968, 24.128], [2.842, 9.781, 18.755], [2.919, 9.261, 24.497], [8.168, 2.718, 24.124], [6.112, 2.633, 17.489], [5.385, 4.362, 16.537], [8.168, 3.976, 22.542], [6.423, 1.567, 24.553], [8.168, 7.968, 24.129], [9.917, 4.011, 24.5], [6.421, 0.131, 23.028], [0.01, 7.803, 20.261], [3.049, 2.666, 20.667], [0.988, 3.086, 20.604], [6.362, 9.848, 18.221], [6.316, 6.78, 15.621], [1.168, 2.72, 24.132], [5.796, 9.453, 16.258], [2.919, 5.382, 23.033], [9.913, 9.261, 24.5], [8.337, 6.294, 19.327], [3.483, 2.669, 15.182], [1.208, 6.779, 17.967], [5.36, 2.69, 19.358], [3.341, 7.912, 14.773], [3.414, 6.978, 16.448], [3.516, 9.782, 12.064], [10.408, 9.718, 18.456], [1.37, 3.006, 17.211], [9.696, 2.041, 17.499], [4.459, 0.331, 15.376], [0.227, 5.068, 13.704], [10.304, 7.644, 12.95], [4.882, 3.572, 14.414], [1.544, 10.057, 17.202], [10.075, 4.39, 16.811], [8.4, 1.133, 16.028], [7.869, 4.922, 14.965], [4.619, 1.382, 13.297], [7.473, 1.06, 17.949], [7.772, 8.371, 13.03], [5.889, 1.668, 15.464], [7.413, 8.322, 15.144], [8.941, 6.615, 14.947]]}, "structure_after_r2SCAN": {"cell_angstrom": [10.5, 10.5, 30.0], "elements": "O O O O O O O O O O Si O O Si O Si O Si Si Si O O Si O Si Si O O O O O O O O O Si Si Si Si O O O O Si Si Si Si O O O O O O Si O Si Si Si O Si Si O O O Si O O O O O O O O O Hf O O Hf O O O O Hf Hf O Hf Hf O O O O O O O Hf Hf Hf O O O Hf O O O O Hf O O O O O Hf Hf O O O O Hf O O O Hf Hf O O Hf Hf O O O Hf O Hf O O Hf Hf O Hf O Hf O O O O O Li O O O U O U O O U Li O Li Li O O O O U O", "tags": "1111110101100110011011001100011111101000000011001010110101000101010000002122121222221111211211111221122111122212122222112121221122222111112122111111111111111111111111", "positions_angstrom": [[3.464, 7.24, 12.879], [6.329, 4.146, 13.726], [9.422, 9.598, 11.292], [0.974, 0.601, 10.696], [9.764, 4.679, 11.303], [4.774, 0.632, 17.524], [4.453, 9.65, 7.206], [1.421, 1.139, 16.311], [8.537, 1.467, 6.757], [2.061, 4.577, 16.263], [3.25, 5.778, 12.127], [7.376, 3.233, 5.444], [0.946, 4.693, 7.446], [4.183, 0.698, 11.865], [5.567, 0.308, 11.066], [6.876, 3.673, 9.367], [5.668, 2.308, 6.969], [4.495, 8.484, 12.485], [1.651, 2.078, 10.756], [7.638, 4.477, 6.485], [7.425, 4.782, 10.383], [6.994, 2.114, 9.836], [7.037, 1.801, 6.229], [3.736, 7.984, 9.265], [10.359, 6.491, 14.23], [10.267, 10.229, 10.04], [4.227, 7.091, 6.858], [0.634, 2.072, 7.037], [2.06, 8.692, 7.339], [8.654, 7.087, 10.965], [3.629, 4.64, 13.184], [4.127, 5.776, 10.768], [7.733, 3.539, 18.404], [1.051, 2.983, 11.974], [7.767, 2.94, 16.011], [10.15, 5.696, 7.47], [9.069, 8.189, 12.079], [1.544, 3.213, 7.775], [5.978, 0.838, 9.616], [6.539, 0.26, 5.852], [0.088, 8.867, 9.171], [5.784, 6.479, 8.834], [7.687, 3.846, 7.983], [4.573, 2.698, 8.095], [1.836, 6.132, 16.566], [4.815, 7.028, 10.018], [0.469, 8.68, 7.589], [9.09, 5.178, 6.344], [5.405, 7.94, 11.239], [5.279, 3.87, 9.01], [1.085, 6.884, 15.273], [10.352, 9.984, 6.814], [1.724, 5.559, 11.649], [8.822, 3.226, 17.18], [9.738, 0.863, 8.944], [0.591, 4.524, 12.173], [5.798, 6.813, 7.227], [8.832, 5.605, 10.4], [4.536, 1.378, 9.051], [9.944, 0.983, 7.344], [3.575, 8.362, 7.676], [8.336, 9.719, 15.207], [6.461, 5.6, 6.398], [7.918, 9.428, 19.581], [6.073, 9.755, 7.069], [3.184, 1.763, 11.178], [9.519, 5.755, 8.963], [6.605, 8.215, 6.917], [3.15, 3.108, 7.434], [6.627, 10.364, 8.484], [1.504, 2.949, 9.363], [10.481, 7.232, 7.072], [4.633, 0.99, 22.738], [2.969, 9.536, 15.43], [1.131, 7.711, 24.127], [1.128, 8.965, 22.544], [7.756, 8.152, 17.316], [6.38, 5.127, 23.027], [3.148, 2.476, 17.912], [1.133, 6.24, 22.739], [6.379, 3.752, 24.497], [8.127, 8.967, 22.544], [9.881, 5.128, 23.027], [4.633, 2.46, 24.129], [4.385, 5.167, 18.821], [1.235, 5.982, 19.948], [9.29, 0.626, 19.184], [10.17, 4.86, 20.897], [8.13, 6.242, 22.737], [6.347, 4.704, 20.902], [2.731, 4.984, 20.947], [1.134, 3.714, 22.547], [5.25, 8.965, 13.824], [1.146, 1.266, 19.252], [8.955, 7.867, 18.933], [1.136, 9.267, 20.201], [3.529, 0.969, 19.318], [2.883, 1.312, 24.555], [2.88, 3.753, 24.505], [1.192, 3.999, 19.011], [8.239, 4.308, 20.276], [9.876, 1.313, 24.554], [2.883, 6.563, 24.555], [2.476, 7.551, 20.433], [9.398, 2.444, 20.218], [5.016, 6.198, 17.361], [5.25, 7.804, 18.73], [6.38, 9.003, 24.502], [8.131, 0.995, 22.728], [4.631, 6.242, 22.736], [5.239, 10.23, 19.893], [9.878, -0.123, 23.028], [4.468, 3.94, 20.405], [6.38, 6.561, 24.554], [9.881, 6.563, 24.553], [4.637, 8.966, 22.542], [4.628, 3.715, 22.546], [2.88, -0.123, 23.027], [2.874, 10.2, 20.992], [10.095, -0.107, 20.917], [1.13, 0.99, 22.744], [4.132, 8.586, 20.302], [4.632, 7.711, 24.127], [2.78, 9.546, 18.749], [2.881, 9.004, 24.496], [8.131, 2.461, 24.123], [6.073, 2.415, 17.509], [5.352, 4.138, 16.49], [8.131, 3.719, 22.541], [6.385, 1.31, 24.552], [8.13, 7.712, 24.128], [9.879, 3.755, 24.498], [6.383, -0.125, 23.026], [-0.033, 7.555, 20.256], [3.005, 2.418, 20.667], [0.949, 2.842, 20.622], [6.322, 9.628, 18.238], [6.284, 6.56, 15.598], [1.131, 2.463, 24.131], [5.737, 9.23, 16.272], [2.882, 5.125, 23.032], [9.876, 9.004, 24.499], [8.31, 6.052, 19.332], [3.464, 2.461, 15.204], [1.157, 6.537, 17.97], [5.309, 2.438, 19.357], [2.91, 7.703, 14.751], [3.365, 6.772, 16.457], [3.51, 9.727, 12.074], [10.368, 9.475, 18.445], [1.339, 2.786, 17.222], [9.652, 1.83, 17.483], [4.448, 0.123, 15.36], [0.211, 4.982, 13.684], [10.322, 7.582, 12.989], [4.845, 3.404, 14.431], [1.491, 9.853, 17.25], [10.018, 4.209, 16.845], [8.3, 0.982, 15.971], [7.71, 4.827, 15.073], [4.628, 1.324, 13.279], [7.409, 0.837, 17.926], [7.808, 8.305, 13.06], [5.879, 1.441, 15.452], [7.375, 8.139, 15.155], [8.925, 6.491, 14.96]]}, "run_times": ["melt and quench of 2 cells with the learned potential PET-MAD, 64 runs (166 atoms): 2,204 to 5,526 s each on 4 vCPUs (AMD EPYC, Intel Xeon).", "r²SCAN relaxation, 127 runs (166 atoms): 460 to 5,782 s each on 16 vCPUs (AMD EPYC, Intel Xeon).", "HSE06 single point, 4 runs (166 atoms): 668 to 1,312 s each on 16 vCPUs (AMD EPYC, Intel Xeon)."]}